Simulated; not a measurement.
{"formula": "Mg3CuSn", "space_group": "Pmma", "property": "Bader charges", "method": {"name": "r²SCAN, with Bader's analysis of the density", "program": "our DFT code", "known_error": "In our tests on over 100 crystals, our DFT code's and VASP's mean charges of an element differed by 0.01 e in the median, and by about 0.3 e at most, in perchlorates, where our DFT code's match a calculation with all the electrons."}, "notes": ["A Bader charge is not an oxidation state: in a salt it's usually smaller, and in an alloy it also counts how the atoms share the space.", "Our own script averages the atoms' charges, and gives any maximum of the density on a bond between two like atoms of a non-metal or metalloid to those atoms.", "Electrons between the atoms, as in an electride, count as an atom's unless the density has a maximum there.", "The values leave out spin–orbit coupling."], "structure": {"cell": {"a": 8.727, "b": 3.063, "c": 7.642}, "sites": [["Mg", "2e", 0.25, 0, 0.0612], ["Mg", "4i", 0.0469, 0, 0.7122], ["Cu", "2b", 0, 0.5, 0], ["Sn", "2f", 0.25, 0.5, 0.4411]], "relaxed_in": "r²SCAN", "starting_structure": "a calculated one from the Alexandria database"}, "values": {"mean_charges_e": {"Mg": 1.44, "Cu": -2.54, "Sn": -1.77}, "mean_basin_volumes_Å3": {"Mg": 8.0, "Cu": 36.2, "Sn": 41.9}}, "ground_state": {"method": "r²SCAN", "program": "our DFT code", "energy_above_hull_meV_per_atom": 172, "magnetic_order": "none"}, "run_times": {"this_property": ["Our DFT code, r²SCAN single point with Bader charges (10 atoms, 440 k-points): 43 s on 4 vCPUs (Intel Xeon)."]}}